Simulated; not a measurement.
{"formula": "Na2PdO2", "space_group": "Immm", "property": "point defect", "of": {"defect": "Yb on Na's site"}, "method": {"name": "r²SCAN supercell at one k-point, searched from several starting structures in PBEsol, corrected for its size, and set against HSE06's band edges", "program": "VASP 6.6.1, with our DFT code for the band edges and the permittivity, and pydefect 0.10.1 for the correction", "known_error": "Levels of a 4f shell weren't checked against measurement, but in r²SCAN Eu's lay 1.1 and 2.9 eV nearer the valence band, in two crystals, than an empirical model of spectra puts them; formation energies were 0.5 eV off for Schottky and Frenkel pairs, nearly all in halides, and a like calculation of neutral oxygen vacancies was 0.8 eV off."}, "notes": ["Charges from +2 to −1 were calculated, in a supercell of 60 atoms whose images lie 9.5 Å apart. There, at one mean-value k-point, away from Γ, VASP relaxed 15 defect structures with PBEsol, and then, with r²SCAN, the best at each charge that the defect held. A relaxation stops, often at its first step in the second functional, once it is predicted to gain under 4 meV more in the first or 8 meV in the second, and that gain is counted. One that runs out of steps may have up to 50 meV left. The size correction (after Kumagai and Oba) uses a static permittivity of 5.4 to 10.6 by axis.", "Only the nearest neighbours are listed, so longer bonds may be left out.", "The remaining notes are on the crystal's structure and ground state.", "In our tests on compounds of Rh, Ir, Pd, Pt or Au with oxygen or a halogen, the gap in r²SCAN was typically 30 to 50% narrower than HSE06's, which may itself be too wide."], "caution": "Some of these results are doubtful; see the notes after them.", "values": {"stable_charges": null, "transition_levels": null, "formation_energy_with_fermi_level_at_valence_band_top_eV": null, "formation_energy_with_fermi_level_in_mid_gap_eV": null}, "structure": {"cell": {"a": 3.071, "b": 4.549, "c": 9.63}, "sites": [["Na", "4i", 0, 0, 0.3201], ["Pd", "2a", 0, 0, 0], ["O", "4j", 0.5, 0, 0.14]], "relaxed_in": "r²SCAN", "starting_structure": "a calculated one, made by putting other elements into a structure from the Materials Project or the Crystallography Open Database and relaxing it with the learned potential PET-OMat"}, "ground_state": {"method": "r²SCAN", "program": "our DFT code", "energy_above_hull_meV_per_atom": 0, "magnetic_order": "none"}, "notes_on_the_results": {"notes": ["The band edges are HSE06's, by our DFT code, 3.1 eV apart. Aligned by the mean electrostatic potential, HSE06's valence-band top lies 0.90 eV below r²SCAN's, and its conduction-band bottom 0.65 eV above r²SCAN's, whose gap is 1.56 eV with the supercell's settings. Unless it is said below, a deep level stays put while those edges move, so its depth changes by that edge's shift.", "The defect's levels aren't settled, since at a charge of 0 and −1 a run didn't finish or didn't settle.", "The study goes on without counting those runs of the defect, so none of the numbers below is settled. That leaves no calculated state at a charge of 0, though one there may be stable. It may lie far lower, so any formation energy below may be far too high, and any charge beyond those that were calculated is a guess. As the Fermi level rises through the gap, the defect's charge goes from +2 to +1, then 0. (+2/+1) lies 1.08 eV above the valence-band top and 2.03 eV below the conduction-band bottom. (+1/0) isn't settled: at a charge of 0, a state that holds its electron may be missing. It isn't known whether the defect can turn negative.", "At a charge of +1, it has 4 O at 2.18 to 2.25 Å, where Na had 4 O at 2.31 Å. At a charge of +2, with one unpaired electron and 68% of the atoms' spin on one Yb, it has 4 O at 2.18 Å, where Na had 4 O at 2.31 Å.", "Formation energy, not settled: 3.13 eV with the Fermi level in mid-gap (0.50 eV at the valence-band top and 4.44 eV or less at the conduction-band bottom), under the conditions of growth that favour the defect most, with chemical potentials, counted from the elements at 0 K, of −6.07 eV for Yb and −0.98 eV for Na, in equilibrium with elemental Pd and solid NaYbO₂ (structure by analogy).", "At a charge of +2 the defect can capture an electron from the conduction-band bottom, which frees 2.03 eV. Its luminescence isn't settled, since its levels aren't, so these numbers are only for information. The atoms then move, by 1.6 amu^½ Å in mass-weighted distance, and give 0.30 eV to phonons, so the emission peaks at 1.72 eV. Of that relaxation, 0.17 eV is the correction for the cell's size, mostly for the ions' polarisation beyond it. The motion and its forces are only those within the cell. By the forces that set off that motion, the phonons' mean energy is 54 meV, and so the Huang–Rhys factor is 5.7. That makes the band 0.30 eV wide at half its height in the cold, and 0.34 eV at 300 K. The two states' parabolas cross 2.4 eV up, which is the classical barrier to capture without light. Any error in HSE06's gap passes into these energies.", "At a charge of +1 and −1 at least one starting structure didn't settle, or rearranged the whole cell, and is left out. Where Yb has a partly filled d or f shell, its levels are less sure, since r²SCAN misplaces such a shell. Spin–orbit coupling is left out, though it is strong in the f shell of Yb. Not every starting structure settled in the search for a distortion that traps an electron at a charge of +1, so a lower state at a charge of 0 may have been missed. At a charge of −1 the extra electrons spread widely from each of the search's usual starting structures that settled in PBEsol, whose conduction band lies too low. So four distorted starting structures were relaxed again at a k-point where that band lies 0.31 eV higher. None gave a settled structure with those electrons localised in the gap. A DX centre isn't ruled out.", "These further numbers aren't settled. By r²SCAN's own states, at +2, +1 and −1, (+1/−1) lies 0.06 eV below the conduction-band bottom. A carrier in a wide orbital is counted from its band edge there, and moves with it from r²SCAN to HSE06. The energy of so spread an electron depends on the cell. At its one k-point, the perfect crystal's lowest empty level lies 0.07 eV above the conduction-band bottom. With a calculated band mass of 1 free-electron masses, a hydrogen-like model would bind the electron at a charge of 0 by roughly 0.25 eV."]}, "run_times": {"this_property": ["Our DFT code, r²SCAN single point (5 atoms, 135 k-points): 7 s on 4 vCPUs (Intel Xeon).", "Our DFT code, HSE06 single point with band energies (5 atoms, 135 k-points, bands at 7 k-points): 34 s on 16 vCPUs (Intel Xeon).", "Our DFT code, r²SCAN single point with band energies (5 atoms, 384 k-points, bands at 4 k-points): 8 s on 4 vCPUs (Intel Xeon).", "Our DFT code, r²SCAN DFPT Γ-point phonons, permittivity and Born charges with their ground state (5 atoms, 240 k-points, further k-points of its own for the field's response): 12 s on 16 vCPUs (Intel Xeon).", "pydefect, finite-size charge corrections, 15 runs: 1 to 3 s each on 4 vCPUs (AMD EPYC), summing to 36 s.", "Its runs, timed or not, include those on the perfect crystal, and any on an element, but not those behind its hull of competing phases."]}}